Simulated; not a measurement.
{"title": "Diffusion of Li through ScAl, by Sc vacancies", "series": ["Guests in ScAl, on the Sc site", "Li in intermetallic compounds, on a host atom's site"], "method": "Plane-wave PAW DFT in our DFT code, in a neutral periodic cell of the ideal crystal, of fixed size, at 0 K, with no zero-point energy or spin–orbit coupling. The learned potential PET-OMat-S 1.0 proposed starting structures, and gives none of the values. r²SCAN relaxed them with quicker settings: a 2×2×2 k-mesh, a smearing of 0.2 eV, coarser grids, larger cores for a host's late metals, and plane waves that fade out around 390 eV. r²SCAN's energies are single points at those structures, on a 5×5×5 mesh (interpolated from a coarser one) with that cutoff at 390 eV and a search for lower electronic and magnetic states, and are extrapolated from a smearing of 0.1 eV to none. PBEsol, RPBE and optB86b-vdW gave single points on the coarse mesh, with spin only where r²SCAN has moments and with those structures stretched to each one's own lattice, and take r²SCAN's correction for the mesh.", "search": "The potential found 8 forms and tried 32 paths between them. r²SCAN then made 11 relaxations, screened the saddles that could matter by single points, and made 5 climbing-image elastic bands, from bent starts. No saddle's vibrations were calculated. The search allows one vacancy, within 6.1 Å of the guest, and at most one host atom on a wrong site, so it leaves out clusters of vacancies. This is diffusion through the perfect lattice, while in a real film grain boundaries are often much faster.", "definitions": "The migration barrier is the highest saddle of the lowest path found on which the guest can travel without end, over the defect's lowest form. The pair has to travel as a whole, so the vacancy must also get round the guest, or leave it and come back. A binding energy is positive where the two attract. The activation energies are the highest saddle over the lone guest on its site, with and without the cost of making the vacancy, and hold at low temperature while few guests are paired. But where a vacancy costs less than the binding energy, most guests on these sites are paired in equilibrium, so the one with equilibrium vacancies counts from the pair, and equals the migration barrier. Clusters aren't allowed for. A guest that prefers another sort of site has to pay that difference too. A removed host atom goes to a reservoir at either of two limits. Each is where the host meets that pure element (hexagonal close-packed Sc; face-centred cubic Al) or, if that comes first, where the other element's vacancies cost nothing. Each method has its own limits, which are named as in r²SCAN. These are outer bounds, which ignore antisites, the host's other compounds and any that the guest would form. A relaxation volume is by how much the defect would swell a free crystal, and directions are on the conventional cell's three axes.", "known_errors": "Against measurements, the main method's activation energies with equilibrium vacancies, taken at a pure element's chemical potential or midway between the two and not at these records' narrower limits, were 51% off on average (2.25 eV, and at worst 101% too high, for Mo in MoSi₂) for 10 cases in TiC, ZrC, NbC, NiAl, MoSi₂, TiSi₂, CoSi₂ and TiN, and 9 were too high. That misses our mark for the values. The other functionals erred alike. The cell's size and the search's limits explain a part. The rest, which wasn't tested, is probably that real samples are off stoichiometry, and diffuse by clusters of defects or along boundaries. So diffusion in a real film may be many decades faster. The barrier wasn't checked apart from the other terms. In tests, a final mesh 1.6 times as dense moved 9 barriers by 0.01 eV on average (0.4% of their size, and 0.03 eV at most), and 21 vacancies' formation energies by 0.03 eV on average (1.4% of their size, and 0.13 eV at most). Cells of twice the size moved 14 barriers by 0.09 eV on average (3.0% of their size, and 0.39 eV at most), and 12 vacancies' formation energies by 0.07 eV on average (2.3% of their size, and 0.29 eV at most). VASP in our DFT code's place moved 7 barriers by 0.01 eV on average (0.3% of their size, and 0.02 eV at most), and 4 vacancies' formation energies by 0.01 eV on average (0.3% of their size, and 0.02 eV at most). The search can miss a lower path or form. Of 53 routes that a test searched again, twice as hard and with other potentials, 4 ended with a saddle or a resting form over 0.1 eV lower, and 2 with one that much higher, by up to 23% of the barrier. Binding energies are less sure in proportion. The denser mesh moved 7 of them by 0.03 eV on average (9% of their size, and 0.06 eV at most), and the larger cells moved 10 by 0.04 eV (10%, and 0.14 eV at most).", "doubts": ["Some of these results are doubtful; see the notes after them."], "host": {"name": "ScAl", "structure": "CsCl type", "space_group": "Pm-3m (221)", "r²SCAN lattice constants, Å": [3.371, 3.371, 3.371], "r²SCAN bulk modulus, GPa": 81, "supercell": "108 sites, at least 14.3 Å from their images", "formation energy, eV per atom": {"r²SCAN": -0.49, "PBEsol": -0.47, "RPBE": -0.43, "optB86b-vdW": -0.48}, "r²SCAN mean Bader charges, e": {"Sc": 1.28, "Al": -1.28}, "r²SCAN chemical potentials, in eV from the pure elements'": {"Sc-rich": {"Sc": 0.0, "Al": -0.98}, "Al-rich": {"Sc": -0.98, "Al": 0.0}}}, "values": {"migration barrier, eV": {"r²SCAN": 1.76, "PBEsol": 1.77, "RPBE": 1.52, "optB86b-vdW": 1.67}, "vacancy's formation energy, eV": {"against pure Sc": {"r²SCAN": 1.25, "PBEsol": 1.28, "RPBE": 1.04, "optB86b-vdW": 1.15}, "Sc-rich": {"r²SCAN": 1.25, "PBEsol": 1.28, "RPBE": 1.04, "optB86b-vdW": 1.15}, "Al-rich": {"r²SCAN": 0.26, "PBEsol": 0.35, "RPBE": 0.17, "optB86b-vdW": 0.2}}, "activation energy with equilibrium vacancies, eV": {"Sc-rich": {"r²SCAN": 2.98, "PBEsol": 3.03, "RPBE": 2.53, "optB86b-vdW": 2.79}, "Al-rich": {"r²SCAN": 1.99, "PBEsol": 2.1, "RPBE": 1.67, "optB86b-vdW": 1.84}}, "binding energy of the lowest pair, eV": {"r²SCAN": 0.03, "PBEsol": 0.02, "RPBE": 0.02, "optB86b-vdW": 0.03}, "activation energy at a fixed concentration of vacancies, eV": {"r²SCAN": 1.73, "PBEsol": 1.75, "RPBE": 1.49, "optB86b-vdW": 1.65}, "r²SCAN binding energy of a pair 5.84 Å apart, partly with the quicker settings, eV": -0.15, "the path's highest hop that moves the guest": {"in which": "the guest moves 3.42 Å", "its top over the lowest pair, eV": {"r²SCAN": 1.2, "PBEsol": 1.21, "RPBE": 1.09, "optB86b-vdW": 1.14}}, "directions": "That barrier is for travel in all three dimensions.", "agreement": "r²SCAN, PBEsol, RPBE and optB86b-vdW put the migration barrier from 1.52 to 1.77 eV, a spread of 14% of r²SCAN's value."}, "rates": {"about": "Each is log₁₀ of a rate in s⁻¹, as ν exp(−E/kT) with that functional's energy. ν is 3.7 THz, the frequency in a sine-shaped well of the limiting hop's r²SCAN height, length and mass. That leaves out the entropy and the number of equivalent hops, which can add two or more decades, and an error of 0.1 eV is 0.75 decades at 400 °C.", "one pair's passages over the highest saddle": {"100 °C": {"r²SCAN": -11.2, "PBEsol": -11.3, "RPBE": -7.9, "optB86b-vdW": -10.0}, "400 °C": {"r²SCAN": -0.6, "PBEsol": -0.7, "RPBE": 1.2, "optB86b-vdW": 0.0}, "800 °C": {"r²SCAN": 4.3, "PBEsol": 4.3, "RPBE": 5.5, "optB86b-vdW": 4.7}}}, "the lowest form, in r²SCAN": {"form": "The guest is on a site of Sc, 0.02 Å from its centre. Empty site: Sc (3.4 Å from the guest).", "guest's nearest atoms' distances, Å": {"Al": [2.74, 2.75, 2.75, 2.75, 2.77, 2.77, 2.77, 2.77], "Sc": [3.31, 3.32, 3.32, 3.32, 3.41]}, "guest's Bader charge, e": 0.84, "guest's Bader volume, Å³": 3.4, "guest's moment, μB": 0.0, "relaxation volume, Å³": -17.0, "atoms around the guest (x y z from it, Å)": "Al 1.58 1.58 -1.59; Al -1.58 1.58 -1.60; Al 1.58 -1.58 -1.59; Al -1.58 -1.58 -1.59; Al 1.46 1.45 1.86; Al -1.46 1.45 1.86; Al 1.46 -1.46 1.85; Al -1.46 -1.46 1.85; Sc 0.00 3.31 0.11; Sc 3.32 0.00 0.11; Sc -3.32 0.00 0.10; Sc 0.00 -3.32 0.11; Sc 0.00 0.00 -3.41"}, "the highest saddle, in r²SCAN": {"on a hop in which": "an atom of Sc moves 3.59 Å", "that atom's nearest atoms' distances, Å": {"Al": [2.71, 2.71, 2.72, 2.72]}, "guest's nearest atoms' distances, Å": {"Al": [2.76, 2.76, 2.81, 2.81, 2.83, 2.83, 2.87, 2.87], "Sc": [3.16, 3.27, 3.35, 3.46, 3.46]}, "guest's Bader charge, e": 0.85, "guest's Bader volume, Å³": 3.5, "guest's moment, μB": 0.0, "relaxation volume, Å³": -6.5, "atoms around the guest (x y z from it, Å)": "Al 1.40 -1.43 1.90; Al 1.40 1.43 1.90; Al -1.50 1.78 -1.57; Al -1.50 -1.78 -1.57; Al -1.52 1.87 1.49; Al -1.52 -1.87 1.49; Al 1.80 -1.56 -1.60; Al 1.80 1.56 -1.60; Sc -3.16 0.00 -0.03; Sc 0.06 0.00 -3.27; Sc 3.34 0.00 0.25; Sc 0.28 3.45 0.02; Sc 0.28 -3.45 0.02"}, "path": {"about": "Energies here are r²SCAN's with the quicker settings, over form A, which is the lowest with the final ones. These hops can be repeated without end, and each round advances the guest by 2.38 Å along [1 0 -1] on average.", "forms": {"A": {"energy, eV": 0.0, "form": "The guest is on a site of Sc, 0.02 Å from its centre. Empty site: Sc (3.4 Å from the guest)."}, "B": {"energy, eV": 0.32, "form": "The guest is on a site of Sc, 0.14 Å from its centre. Empty site: Sc (4.6 Å from the guest)."}}, "hops": [{"from": "A", "to": "B", "in which": "an atom of Sc moves 3.59 Å", "top, eV": 1.69}, {"from": "B", "to": "A", "in which": "an atom of Sc moves 3.59 Å", "top, eV": 1.69}, {"from": "A", "to": "A", "in which": "the guest moves 3.42 Å", "top, eV": 1.16}]}, "notes_on_the_results": {"doubts": ["With the highest saddle the whole cell distorts (its far half by 0.17 Å), so that energy may depend much on the cell's size.", "A host atom's hop limits the path, and atoms can take wrong sites well under its top. Cycles with two host atoms on wrong sites weren't tried, so the barrier is an upper bound."]}, "run_times": ["r²SCAN relaxation of the perfect supercell, in our DFT code (108 atoms): 83 s on 16 vCPUs (AMD EPYC).", "r²SCAN single points at the full cutoff, on the fine mesh with a search for lower electronic states, and on the coarse mesh, in our DFT code, 6 runs (107 to 108 atoms): 26 to 31 s each on one H100.", "single points in PBEsol, RPBE, optB86b-vdW, in our DFT code, 4 runs (107 to 108 atoms): 9 to 17 s each on one H100.", "relaxations of a reference crystal or molecule in each functional, in our DFT code, 8 runs (1 to 2 atoms): 5 to 22 s each on 8 vCPUs (AMD EPYC, Intel Xeon).", "a search for forms and paths with the learned potential PET-OMat-S 1.0, which only proposes structures (107 atoms): 382 s on 8 vCPUs (Intel Xeon).", "a stretch of the search for the lowest path, which is many r²SCAN relaxations and elastic bands, in our DFT code (107 atoms): 129 s on one H100.", "a search for single sites' forms with the learned potential PET-OMat-S 1.0, which only proposes structures, 2 runs (107 to 108 atoms): 36 to 115 s each on 4 vCPUs (AMD EPYC, Intel Xeon).", "r²SCAN relaxations of one site, in our DFT code, 2 runs (107 to 108 atoms): 62 to 159 s each on 8 vCPUs (AMD EPYC)."]}